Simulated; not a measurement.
{"formula": "GaMo4S8", "space_group": "F-43m", "property": "relaxed structure and ground state", "method": {"name": "OFR2", "program": "VASP 6.6.1", "in_general": "The crystal is relaxed with density functional theory in VASP, a plane-wave PAW code, using OFR2, a meta-GGA functional that takes the density's Laplacian in place of the orbitals' kinetic energy, with spin. DFT starts from a learned potential's guess (PET-MAD or PET-OMat) where that lies near the starting structure, and from the starting structure too where the guess goes far. A few collinear magnetic orders are tried wherever a moment survives, and the relaxation keeps the starting symmetry unless such an order lowers it. All this is at 0 K, for perfectly ordered crystals, without zero-point energy, spin–orbit coupling, a Hubbard U or long-range dispersion forces. VASP gives the energies, forces and stresses, and our own optimiser moves the atoms and the cell, with the stress corrected for the finite cutoff. In our tests 14 of 17 magnets with up to four atoms gave a result, for 4 to 38 core-hours each, and most larger ones hadn't after three hours on 16 CPUs. Its stress missed its energy's slope by enough to move the volumes of elemental H, Mn and Fe by 4 to 5%, and its forces on Zr were noisy by up to 0.08 eV/Å. Two elements that it doesn't take here converged in it to energies that seem too low by over 0.1 eV per atom, and a compound could do the same.", "caveats": ["The ground state's runs didn't search the filling of the open d or f shell, so a state of lower energy, perhaps with a gap, may have been missed.", "In our tests this functional took one or more elements, which it isn't run on, to energies that seem too low by over 0.1 eV per atom. A compound could do the same."]}, "caution": "Some of these results are doubtful; see the notes after them.", "structure": {"cell": {"a": 9.724}, "sites": [["Ga", "4a", 0, 0, 0], ["Mo", "16e", 0.3979, 0.3979, 0.3979], ["S", "16e", 0.1357, 0.1357, 0.1357], ["S", "16e", 0.6343, 0.6343, 0.6343]], "relaxed_in": "OFR2", "starting_structure": "a measured one from the Crystallography Open Database", "before_relaxation": {"space_group": "F-43m", "cell": {"a": 9.74}, "sites": [["Ga", "4a", 0, 0, 0], ["Mo", "16e", 0.3974, 0.3974, 0.3974], ["S", "16e", 0.135, 0.135, 0.135], ["S", "16e", 0.6343, 0.6343, 0.6343]]}}, "values": {"volume_Å3_per_atom": 17.68, "density_g_per_cm3": 5.13, "formation_energy_eV_per_atom": -0.877, "band_gap_eV": 0.0, "magnetic_order": "ferromagnetic", "net_spin_moment_μB_per_formula_unit": 1.0, "largest_atomic_spin_moment_μB": 0.16}, "measured": ["Measured at an unlisted temperature: a = 9.740 Å (Journal of Solid State Chemistry, 1984; COD 1008242). The relaxed volume is 0.5% smaller. In the measured cell, the relaxed fractional coordinates put every atom within 0.02 Å of its measured place."], "notes_on_the_results": {"notes": ["Relaxed GaMo₄S₈: space group F-43m, 13 atoms in the primitive cell, 17.68 Å³ per atom, 5.13 g/cm³", "Neighbours: Ga has 4 S at 2.29 Å [GaS₄ tetrahedron]. Mo has 6 S (3 at 2.34 and 3 at 2.59 Å) and 3 Mo at 2.81 Å [MoS₆ octahedron, uneven bonds, angles 75 to 104°]. S1 has 1 Ga at 2.29 Å and 3 Mo at 2.59 Å. S2 has 3 Mo at 2.34 Å.", "Formation energy: −0.877 eV per atom, from α-Ga (space group Cmce), bcc Mo (space group Im-3m) and orthorhombic S₈ (space group Fddd).", "Magnetism: undecided, since a rougher run with opposed spins, which are slight within the atomic spheres, ended near or below parallel spins and wasn't followed up. The results here are for the lowest of the other states, which is ferromagnetic, with a net moment of 1.00 μB per formula unit (μ₀M = 0.051 T). The moments within atomic spheres, whose radii are about 0.4 of each atom's shortest bond and so grow with it, are Mo 0.16 μB.", "No state is clearly lower than this one, of those found from 19 collinear starts. With the full k-points, and relaxed only where that promised a gain, the best other state, which has no moments, lies 11.4 meV per Mo higher. One rougher run, whose opposed spins are slight within the atomic spheres, ended 2.2 meV per Mo above parallel spins, and isn't counted among the other states. So their lead may be smaller, and none is counted.", "The starting symmetry leaves electrons in a partly filled degenerate level, so strains that split it were tried too, and led to this state.", "That distortion strains the crystal by up to 0.3% and shifts atoms by up to 0.03 Å, which is averaged out in the structure above.", "Band gap (OFR2): none, so it is a metal. Its Fermi level lies about 0.2 eV below a gap of about 1.0 eV, with 1 hole between them for every 13 atoms. The density of states at the Fermi level, averaged over about 0.1 eV, is 0.40 per eV per atom. Its spin polarisation is 83%, in favour of the minority spin. It is a half-metal: the majority spin has a gap of 1.31 eV, with the Fermi level 0.10 eV above the gap's lower edge. But the average reaches an edge of that gap, so the polarisation isn't a half-metal's 100% in the other spin, and the crystal may only be near one."]}, "run_times": {"this_calculation": ["VASP, OFR2 single point, 14 runs (13 atoms): from 1.7 min (3×3×3 k-mesh, spin-polarised, light settings) to 6.0 min (5×5×5 k-mesh, spin-polarised, light settings) on 4 vCPUs, summing to 60 min.", "VASP, OFR2 single point, 13 runs (spin-polarised): from 1.8 min (13 atoms, 5×5×5 k-mesh, light settings) to 15 min (26 atoms, 64 k-points, light settings) on 16 vCPUs, summing to 80 min.", "The learned potential PET-OMat, finite-difference Hessian to precondition DFT's relaxation, 4 runs (13 atoms): 9 to 14 s each on 4 vCPUs (AMD EPYC), summing to 47 s.", "VASP, OFR2 relaxation, 4 runs (13 atoms, spin-polarised): from 3.9 min (5×5×5 k-mesh, 3 steps) to 22 min (5×5×5 k-mesh, 5 steps) on 16 vCPUs, summing to 56 min.", "VASP, OFR2 single point with band energies (13 atoms, 192 k-points, bands at 66 k-points, spin-polarised): 8.7 min on 16 vCPUs (AMD EPYC).", "Together these used 43 vCPU-hours."]}}